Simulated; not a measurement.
{"formula": "C5H5AgClN3O3", "space_group": "P2_12_12", "property": "one free layer's structure and bands, and the energy to peel it off the crystal", "method": {"name": "r²SCAN+rVV10, with HSE06 for the gap that is marked so", "program": "dft", "known_error": "In our tests its exfoliation energies lay within the wide scatter of measurements for three crystals and 35% under the one measurement for a fourth, the gaps of 11 monolayers were on average a fifth narrower than tunnelling spectra give on a substrate (which itself narrows them), and the ionisation energies of three dichalcogenides were within 0.15 eV of the usual values on a substrate, so that with the narrow gaps their affinities came out 0.4 to 0.6 eV too large, while wide-gap BN's ionisation energy was 1.5 eV too small. Those tests were all without HSE06."}, "notes": ["Energies are for each Å² that the layer has in the crystal.", "The layers touch through hydrogen atoms and may be held by hydrogen bonds, which hold none of the crystals in our tests.", "X lies along the layer's a, and Y along its b.", "The layer's values leave out spin–orbit coupling.", "The shortest contact between the crystal's layers is O–H.", "The layer was relaxed with about 14 Å of vacuum between its images, keeping its symmetry, and wasn't tested for distortions or unstable vibrations.", "The space group and the ground state are the bulk crystal's, as are the sizes of the errors in the later notes, though their warnings about the method hold for the layer too.", "The remaining notes are on the crystal's structure and ground state.", "r²SCAN+rVV10 puts Cu's and Ag's filled d levels too high, so such a compound's gap is typically 0.6 to 1.1 eV too narrow, and can close."], "caution": "Some of these results are doubtful; see the notes after them.", "values": {"exfoliation_energy_meV_per_Å2": null, "exfoliation_energy_without_relaxing_the_layer_meV_per_Å2": 25.8, "layer_band_gap_eV": null, "layer_spacing_in_the_crystal_Å": 6.53, "shortest_contact_between_layers_Å": 1.89}, "structure": {"free_layer": {"layer_group_in_its_standard_setting": "p2_111", "cell": {"a": 6.539, "b": 8.016, "gamma": 90.0}, "columns": ["element", "x", "y", "height_Å"], "atoms": [["Ag", 0.9268, 0.6868, -0.125], ["Ag", 0.4268, 0.3132, 0.125], ["C", 0.4708, 0.9858, -2.715], ["C", 0.4692, 0.8132, -2.679], ["C", 0.3088, 0.0746, -2.148], ["C", 0.3069, 0.7313, -2.077], ["C", 0.1493, 0.9794, -1.615], ["C", 0.6493, 0.0206, 1.615], ["C", 0.8069, 0.2687, 2.077], ["C", 0.8088, 0.9254, 2.148], ["C", 0.9692, 0.1868, 2.679], ["C", 0.9708, 0.0142, 2.715], ["O", 0.6979, 0.3598, -3.01], ["O", 0.9703, 0.4703, -2.143], ["O", 0.6784, 0.4996, -1.143], ["O", 0.1784, 0.5004, 1.143], ["O", 0.4703, 0.5297, 2.143], ["O", 0.1979, 0.6402, 3.01], ["N", 0.7827, 0.4414, -2.114], ["N", 0.3125, 0.2474, -2.013], ["N", 0.1481, 0.8146, -1.555], ["N", 0.6481, 0.1854, 1.555], ["N", 0.8125, 0.7526, 2.013], ["N", 0.2827, 0.5586, 2.114], ["H", 0.5976, 0.0542, -3.146], ["H", 0.5941, 0.7419, -3.099], ["H", 0.4261, 0.3017, -2.565], ["H", 0.1743, 0.3051, -2.129], ["H", 0.302, 0.5972, -1.985], ["H", 0.8021, 0.4028, 1.985], ["H", 0.6743, 0.6949, 2.129], ["H", 0.9261, 0.6983, 2.565], ["H", 0.0941, 0.2581, 3.099], ["H", 0.0976, 0.9458, 3.146], ["Cl", 0.9435, 0.0817, -0.898], ["Cl", 0.4435, 0.9183, 0.898]], "relaxed_in": "r²SCAN+rVV10"}, "bulk_crystal": {"cell": {"a": 7.677, "b": 13.062, "c": 8.171}, "sites": [["Ag", "4c", 0.1007, 0.2337, 0.2965], ["C", "4c", 0.085, 0.6528, 0.009], ["C", "4c", 0.1618, 0.5817, 0.2548], ["C", "4c", 0.1869, 0.5847, 0.9178], ["C", "4c", 0.2238, 0.0101, 0.9927], ["C", "4c", 0.2357, 0.0094, 0.8235], ["O", "4c", 0.1268, 0.3969, 0.5315], ["O", "4c", 0.1245, 0.9058, 0.3423], ["O", "4c", 0.1791, 0.7773, 0.5021], ["N", "4c", 0.0718, 0.6521, 0.1702], ["N", "4c", 0.2061, 0.5954, 0.7494], ["N", "4c", 0.2272, 0.86, 0.4376], ["H", "4c", 0.0949, 0.6162, 0.6902], ["H", "4c", 0.1461, 0.5834, 0.3861], ["H", "4c", 0.1465, 0.9537, 0.0575], ["H", "4c", 0.1678, 0.9517, 0.7526], ["H", "4c", 0.2599, 0.5314, 0.698], ["Cl", "4c", 0.0298, 0.2536, 0.9042]], "relaxed_in": "r²SCAN+rVV10", "starting_structure": "a measured one from the Crystallography Open Database"}}, "ground_state": {"method": "r²SCAN+rVV10", "program": "dft", "energy_above_hull_meV_per_atom": 459, "magnetic_order": "none"}, "notes_on_the_results": {"notes": ["As the free layer relaxes it breaks or forms bonds (Ag–O goes from 2.54 to 3.62 Å), so it's no longer the crystal's layer. The state of the free layer is in doubt, since its cell was still changing at our limit on its steps. So the relaxed layer's figures are unreliable, and none is given as a value. Its structure is given as its runs left it.", "The layer changes its shape when it's freed, with atoms moving by up to 1.3 Å.", "The layer's gap comes out indirect, with its valence top at Γ and its conduction bottom at a point 0.8 of the way from Γ to X, but by under 0.1 eV, too little for the method to settle.", "In HSE06, by the DFT code, at the same positions and without spin–orbit coupling, the layer's gap is 4.13 eV, direct or nearly so. The crystal's gap in HSE06 is 3.72 eV."]}, "run_times": {"this_property": ["r²SCAN+rVV10 single point, 5 runs: from 11 s (36 atoms, 9 k-points, cell with vacuum) to 21 s (72 atoms, 3×3×3 k-mesh) on 16 vCPUs (AMD EPYC), summing to 85 s.", "r²SCAN+rVV10 relaxation in a fixed cell, 11 runs (36 atoms, 9 k-points, cell with vacuum): from 27 s (9 steps) to 52 s (16 steps) on 16 vCPUs, summing to 7.2 min.", "r²SCAN+rVV10 single point with band energies, 2 runs (36 atoms, 12 k-points, cell with vacuum): 25 s (bands at 20 k-points) and 50 s (bands at 54 k-points) on 16 vCPUs (AMD EPYC).", "HSE06 single point with band energies, 2 runs (bands at 2 k-points): 43 s (72 atoms, 8 k-points) and 89 s (36 atoms, 6 k-points, cell with vacuum) on 32 vCPUs (Intel Xeon).", "Together these used 3.8 vCPU-hours."]}}